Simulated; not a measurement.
{"formula": "Ni2PdTiO6", "space_group": "R3", "property": "Bader charges", "method": {"name": "r²SCAN+U (U = 2.4 eV on Ni and 1.4 eV on Ti), with Bader's analysis of the density", "program": "our DFT code", "known_error": "In our tests on over 100 crystals, our DFT code's and VASP's mean charges of an element differed by 0.01 e in the median, and by about 0.3 e at most, in perchlorates, where our DFT code's match a calculation with all the electrons."}, "notes": ["A Bader charge is not an oxidation state: in a salt it's usually smaller, and in an alloy it also counts how the atoms share the space.", "Our own script averages the atoms' charges, and gives any maximum of the density on a bond between two like atoms of a non-metal or metalloid to those atoms.", "The remaining notes are on the crystal's structure and ground state.", "In our tests on oxides of divalent Mn or Ni, the gap in r²SCAN with a U was mostly too narrow, by up to 1.8 eV.", "r²SCAN+U can choose the wrong magnetic order, or give one to a crystal that really has none."], "structure": {"cell": {"a": 5.054, "c": 13.764}, "sites": [["Ni", "3a", 0, 0, 0], ["Ni", "3a", 0, 0, 0.4931], ["Pd", "3a", 0, 0, 0.6936], ["Ti", "3a", 0, 0, 0.2019], ["O", "9b", 0.0315, 0.6852, 0.2658], ["O", "9b", 0.037, 0.3549, 0.7672]], "relaxed_in": "r²SCAN+U (U = 2.4 eV on Ni and 1.4 eV on Ti)", "starting_structure": "a calculated one from the Alexandria database"}, "values": {"mean_charges_e": {"Ni": 1.34, "Pd": 1.52, "Ti": 2.37, "O": -1.1}, "mean_basin_volumes_Å3": {"Ni": 8.7, "Pd": 10.8, "Ti": 7.0, "O": 11.1}}, "ground_state": {"method": "r²SCAN+U", "program": "our DFT code", "energy_above_hull_meV_per_atom": 53, "magnetic_order": "ferrimagnetic"}, "repeats": [{"of": "Bader's analysis", "report": ["The program critic2 divided VASP's r²SCAN+U density of our DFT code's structure among the atoms by Bader's method.", "Bader charges, in e, as each element's mean: Ni +1.35, Pd +1.51, Ti +2.37 and O −1.10."]}], "notes_on_the_results": {"notes": ["The remaining notes are on the crystal's structure and ground state.", "Its opposed Ni moments are equal, as in an antiferromagnet, and it counts as ferrimagnetic only because no symmetry relates their sites."]}, "run_times": {"this_property": ["Our DFT code, r²SCAN+U single point with Bader charges (10 atoms, 432 k-points, spin-polarised): 27 s on 16 vCPUs (AMD EPYC)."]}}